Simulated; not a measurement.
{"formula": "LaTiSb2", "space_group": "P4/nmm", "property": "plasma frequency and Fermi velocity", "method": {"name": "r²SCAN+rVV10", "program": "The DFT code and BoltzTraP2 26.3.1", "known_error": "In our tests on 28 metals, its plasma frequencies missed the measured ones by 13% in the median and were mostly too high, most of all in the magnets Fe and FeSn, at 1.7 and 2.6 times the measured."}, "notes": ["BoltzTraP2 interpolated the bands from 2240 irreducible k-points. The sums over the Fermi surface are at 300 K, without spin–orbit coupling. The plasma frequency is Drude's, unscreened. All electrons are taken to have one mean free path λ, which isn't calculated. Correlations that make electrons heavier are left out.", "These are the figures of the magnetic order that is given, and can change much with that order.", "The remaining notes are on the crystal's structure and ground state.", "r²SCAN+rVV10 can give a metal moments that are too large, or that the real one lacks, and can choose the wrong order."], "caution": "The crystal's structure or ground state is in some doubt; see the notes after the results.", "values": {"plasma_frequency_eV": 3.25, "rms_fermi_velocity_1e5_m_per_s": 6.72, "resistivity_times_mean_free_path_1e-16_ohm_m2": 35.7, "lowest_plasma_frequency_eV": 0.99, "highest_plasma_frequency_eV": 3.92, "resistivity_times_mean_free_path_along_best_axis_1e-16_ohm_m2": 24.8, "resistivity_times_mean_free_path_along_worst_axis_1e-16_ohm_m2": 292}, "structure": {"origin_choice": 2, "cell": {"a": 4.308, "c": 11.454}, "sites": [["La", "2c", 0.25, 0.25, 0.2768], ["Ti", "2a", 0.75, 0.25, 0], ["Sb", "2b", 0.75, 0.25, 0.5], ["Sb", "2c", 0.25, 0.25, 0.8364]], "relaxed_in": "r²SCAN+rVV10", "starting_structure": "a calculated one from the Open Quantum Materials Database"}, "ground_state": {"method": "r²SCAN+rVV10", "program": "dft", "energy_above_hull_meV_per_atom": 84, "magnetic_order": "antiferromagnetic", "kind_of_order_is_decided_in_this_method": false}, "notes_on_the_results": {"notes": ["The plasma frequency is 3.92 eV in the ab plane and 0.99 along c, with a root mean square of 3.25. On their own k-mesh, these sums have 0.24 states per eV and atom at the Fermi level.", "The resistivity times λ is 24.8 × 10⁻¹⁶ Ω m² in the ab plane and 292 along c, with a harmonic mean of 35.7.", "The remaining notes are on the crystal's structure and ground state.", "The magnetic order is undecided, since the lowest states are too close to rank with confidence."]}, "run_times": {"this_property": ["r²SCAN+rVV10 single point with band energies, 15 runs (16 atoms, 256 k-points, spin-polarised): from 64 s (bands at 144 k-points) to 6.2 min (bands at 320 k-points) on 16 vCPUs, summing to 46 min.", "BoltzTraP2, band interpolation and Boltzmann transport, 6 runs (16 atoms): from 5 s (18 bands, 30 irreducible k-points) to 42 s (20 bands, 2,240 irreducible k-points) on 4 vCPUs, summing to 80 s.", "Together these used 12 vCPU-hours."]}}